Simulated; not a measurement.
{"formula": "Li2BaGeTe4", "space_group": "I-42m", "property": "spin–orbit splittings at the band edges", "method": {"name": "r²SCAN with spin–orbit coupling", "program": "dft", "known_error": "In our tests on 11 semiconductors with no atom heavier than tellurium, r²SCAN's split-off energies were typically 5% under the measured ones (in Carrier and Wei, arXiv:cond-mat/0403409), while its gaps are usually too narrow, and its spin splittings have had only one test against measurement (Sakano et al., arXiv:1205.3005)."}, "notes": ["The bands, and so the gap, were made self-consistent with spin–orbit coupling, with no atom moved.", "Coordinates of k are in the reciprocal axes of the conventional cell."], "caution": "Some of these results are doubtful; see the notes after them.", "values": {"r²SCAN_gap_without_the_coupling_eV": 0.48, "r²SCAN_gap_with_the_coupling_eV": 0.5, "valence_top_at": "zone-boundary point k = (0, 0, 1)", "conduction_bottom_at": "zone-boundary point k = (0, 0, 1)", "valence_spin_splitting_meV": 0, "valence_spin_splitting_coefficient_α_eV_Å": 0.08, "conduction_spin_splitting_meV": 0, "conduction_spin_splitting_coefficient_α_eV_Å": "under 0.05"}, "structure": {"cell": {"a": 7.581, "c": 8.82}, "sites": [["Li", "4d", 0, 0.5, 0.25], ["Ba", "2a", 0, 0, 0], ["Ge", "2b", 0, 0, 0.5], ["Te", "8i", 0.1981, 0.1981, 0.3332]], "relaxed_in": "r²SCAN+rVV10", "starting_structure": "a calculated one, made by putting other elements into a structure from the Materials Project or the Crystallography Open Database and relaxing it with the learned potential PET-OMat"}, "ground_state": {"method": "r²SCAN+rVV10", "program": "dft", "energy_above_hull_meV_per_atom": 0, "magnetic_order": "none"}, "notes_on_the_results": {"notes": ["r²SCAN's gap with the coupling, 0.50 eV, is well under HSE06's with spin–orbit coupling, 0.88, which can make the spin splittings many times too large.", "Without the coupling, the valence edge at the zone-boundary point k = (0, 0, 1) has three levels within 548 meV. With it, the second pair of levels there lies 450 meV lower than the first, and the third 827 meV lower. The closest fit to one threefold level has a split-off energy of 468 meV. That doesn't count as a value, since levels so far apart may be unrelated, and fit by chance.", "Without the coupling, the conduction edge isn't a threefold level that lies clear of the other bands, so it gets no split-off energy.", "Spins at the valence edge: the band's two branches lie within 1 meV of each other. Near the zone-boundary point k = (0, 0, 1) they part by 2αk, with a linear coefficient α of 0.08 eV Å across [0 0 1] and next to nothing along it. The spins turn the opposite way to k as k goes round the point, in Dresselhaus's pattern. Their component along any one axis makes up at most 50% of their squared length, with each direction of k weighted by its splitting squared. Rashba's pattern makes up 0% of the spins' squared length, with the same weights.", "Spins at the conduction edge: the band's two branches lie within 1 meV of each other. Near the zone-boundary point k = (0, 0, 1) they have no splitting that is linear in k, or one with a coefficient under 0.05 eV Å. The fit gives about 0.026, which is too small to be resolved here.", "The remaining notes are on the crystal's structure and ground state.", "In r²SCAN+rVV10, a gap as narrow as this crystal's is often half the real one, or less."]}, "run_times": {"this_property": ["r²SCAN single point, 2 runs (8 atoms): 5 s (45 k-points) and 11 s (192 k-points) on 4 vCPUs.", "r²SCAN single point with band energies, 2 runs (8 atoms, 5×5×5 k-mesh): 10 s (bands at 3 k-points) and 31 s (bands at 61 k-points) on 4 vCPUs (Intel Xeon).", "r²SCAN+SOC single point with band energies (8 atoms, 75 k-points, with a search for the band edges over many further k-points): 27 s on 16 vCPUs (AMD EPYC).", "Together these used 11 vCPU-minutes."]}}